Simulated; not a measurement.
{"formula": "C3H10ClNO3", "space_group": "P2_12_12_1", "property": "refractive index and optical absorption", "method": {"name": "r²SCAN+rVV10 by independent particles, moved to HSE06's gap, without excitons, local fields, phonons or spin–orbit coupling", "program": "dft", "known_error": "In our tests on three crystals of molecules or rare-gas atoms the refractive index was 6 to 9% too high, partly because their relaxed cells are denser than the measured ones."}, "notes": ["The onsets rest on HSE06's gap, which is too narrow in such crystals, and leave out excitons, which lower a real edge and so take back much of that error, or reverse it. In our two tests, that gap lay 0.3 and 0.4 eV above the measured edge of absorption.", "Coordinates of k are in the reciprocal axes of the conventional cell.", "The remaining notes are on the crystal's structure and ground state.", "In a crystal of molecules, the gap in r²SCAN+rVV10 was typically 35 to 45% narrower than by G₀W₀ in our tests."], "values": {"refractive_index_at_long_wavelengths": 1.53, "electronic_permittivity": 2.33, "refractive_index_at_589_nm": 1.54, "refractive_index_at_589_nm_by_polarisation": {"along a": 1.53, "along b": 1.57, "along c": 1.52}, "birefringence_at_long_wavelengths": 0.056, "birefringence_at_589_nm": 0.059, "abbe_number": 63, "onset_of_direct_absorption_at_1_per_μm_eV": 6.89, "onset_above_band_gap_eV": 0.07, "onset_of_direct_absorption_at_10_per_μm_eV": 7.33, "direct_absorption_at_589_nm_per_μm": 0, "efficiency_of_an_ideal_solar_cell_0.5_μm_thick_by_direct_absorption_percent": 0.0}, "structure": {"cell": {"a": 6.146, "b": 9.753, "c": 11.624}, "sites": [["C", "4a", 0.1263, 0.0215, 0.0157], ["C", "4a", 0.183, 0.0035, 0.4355], ["C", "4a", 0.1954, 0.1012, 0.1221], ["H", "4a", 0.0248, 0.4073, 0.1551], ["H", "4a", 0.0235, 0.3339, 0.5237], ["H", "4a", 0.0017, 0.0776, 0.9678], ["H", "4a", 0.028, 0.2139, 0.6952], ["H", "4a", 0.091, 0.3985, 0.3938], ["H", "4a", 0.0561, 0.1198, 0.178], ["H", "4a", 0.1518, 0.8253, 0.0874], ["H", "4a", 0.1684, 0.3494, 0.6987], ["H", "4a", 0.181, 0.9552, 0.6704], ["H", "4a", 0.2366, 0.8003, 0.5969], ["O", "4a", 0.1061, 0.8873, 0.393], ["O", "4a", 0.11, 0.1165, 0.4154], ["O", "4a", 0.1353, 0.2681, 0.6528], ["N", "4a", 0.0347, 0.8863, 0.048], ["Cl", "4a", 0.1987, 0.5616, 0.7486]], "relaxed_in": "r²SCAN+rVV10", "starting_structure": "a measured one from the Crystallography Open Database"}, "ground_state": {"method": "r²SCAN+rVV10", "program": "dft", "energy_above_hull_meV_per_atom": 99, "magnetic_order": "none"}, "notes_on_the_results": {"notes": ["Every transition is moved up by 1.19 eV, which makes the least direct gap 6.86 eV, as in HSE06. The band gap in HSE06 is 6.82 eV, and without phonons nothing is absorbed between the two.", "The transition across r²SCAN+rVV10's least direct gap, at the zone-boundary point k = (0.5, 0, 0), is forbidden or nearly so: its Kane energy 2|p|²/m is under 0.01 eV. The first transition at that point whose mean Kane energy is 1 eV or more lies 1.45 eV higher.", "Some polarisation reaches 1 per μm at 6.87 eV, and at 6.95 eV all of them do, a spread of 0.08 eV. By axis, it is first reached at 6.95 eV along a, 6.88 eV along b and 6.87 eV along c.", "Up to 14 eV, the mean ε₂, smoothed by 0.1 eV, has 6 peaks, of which the lowest in energy and the most prominent are 0.34 at 7.3 eV, 2.7 at 8.4 eV, 2.5 at 10.7 eV and 2.7 at 11.7 eV."]}, "run_times": {"this_property": ["HSE06 single point with band energies (72 atoms, 12 k-points, bands at 6 k-points): 40 s on 32 vCPUs (Intel Xeon).", "r²SCAN+rVV10 single point with independent-particle optics (72 atoms, 45 k-points, 285 bands, k·p interpolation between the k-points): 66 s on 16 vCPUs (Intel Xeon).", "r²SCAN+rVV10 single point with independent-particle optics (72 atoms, 45 k-points, 1 k-point for the optics, 124 empty bands): 29 s on 16 vCPUs (AMD EPYC).", "Together these used 47 vCPU-minutes."]}}